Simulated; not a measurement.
{"material": "amorphous Nb₂O₅", "defect": "interstitial Na", "method": "These results are calculated by density functional theory, in the hybrid HSE06 unless a key names another functional. The film is modelled by 6 periodic cells, with no surface, which were chosen from 8 for a low energy and a wide gap. First the learned potential PET-MAD-S 1.6 quenched them from the melt at about 60 K/ps, with springs to keep hot anions from pairing. r²SCAN then aged each by keeping whichever of over 100 local disturbances lowered it, and r²SCAN+rVV10 relaxed it to zero stress. Plain r²SCAN then relaxed its atoms once more. Each site is a random hollow of a cell. The film only relaxes about the defect, and isn't melted or annealed with it, so an impurity that was there during growth may be bonded otherwise. The search can move the defect by a bond or more, and to another place at each charge. Our plane-wave PAW DFT code relaxed each charge at fixed volume and spin, first in r²SCAN (500 eV) from distorted starts and from the neighbouring charges' structures, and then in HSE06 (450 eV) from the best of those, at Γ. Spin–orbit coupling and zero-point motion are left out. Charged cells have Kumagai and Oba's correction, and vertical levels that of Gake et al., both in our own code, with the film's dielectric constants from perturbation theory in r²SCAN, at Γ in one to three of its cells.", "known_error": "In our tests, mostly on vacancies, H and main-group guests in oxides and nitrides, a site's thermodynamic level in HSE06 moved by 0.05 eV in VASP at the same structures (root mean square), by 0.2 in a cell four times as large, and by 0.2 with 60% more starts, which moved a mean of six sites by 0.1. Most hardly moved, and a few by 1 eV or more. Those starts moved HSE06's vertical levels by 0.4 eV, and formation energies in both HSE06 and r²SCAN by 0.2, apart from two sites in Si₃N₄. Where we compared them, HSE06's gaps of such cells lay from about 1.5 eV under measured ones (SiO₂ and AlN) to about 1 over (Nb₂O₅), so whether a level near an edge is in a real film's gap isn't settled.", "check_against_measurements": "In HSE06, eleven vertical levels in amorphous oxides were 0.9 eV from measured absorption, photoemission and detrapping energies (root mean square), which misses our bar of 0.6, though an absorption also has the attraction that these leave out. The error in a change was 1.2 eV, against 2.1 for predicting none. HSE06's thermodynamic levels in two silicate glasses failed against redox potentials in melts: under 80% of pairs were in order, and changes were worse than predicting none. A melt compensates each charge and these cells don't, and the errors follow the defect's charge, by about 1 eV for each unit.", "warnings": ["Some of these results are doubtful; see the notes after them."], "definitions": "A level is the Fermi level at which two relaxed charges are equal in energy, whatever barrier lies between them. A vertical level keeps the atoms of its first charge, and has no attraction between electron and hole. Each method's edges are its own highest filled and lowest empty levels of the same cell with nothing added. They can be tail states, and they and the film's own traps can lie on the miscoordinated atoms that a fast quench leaves. U is the level at which a charge gains an electron less that at which it loses one. It is given only at sites where every carrier is on or beside the defect, and the spin on the Na changes in both steps with no bond between anions made or broken, so its mean needn't be the difference of the mean levels. A carrier counts as spread if under about half of it lies in a sphere of 15 atoms' volume. So small a cell can't hold a shallow, hydrogen-like state. A state with no unpaired electron is spin-restricted. Each method has its own state of each charge, which is the lowest that it found, except that one with a spread carrier has to be 0.7 eV lower to count, and one with a carrier trapped elsewhere 0.5 eV. Charges that weren't tried can be lower, as the film itself can trap further carriers. A bond is any contact within 0.45 Å of the covalent radii's sum that no third atom bridges at over 80°. Formation energies have the Fermi level at the method's own valence edge, and exchange atoms with bcc Na. They leave out what the glass itself gained, where undoing the defect shows a gain. If the Na held all the change, its formal valence would be the charge. An atom's spin or share is that in its Voronoi cell.", "charges_tried": ["+1", "0"], "site": "4 of 6", "place_angstrom": [3.38, 0.22, 4.57], "the_host_cells_atoms_by_number_of_bonds_in_r2scan": {"Nb": {"5": 10, "6": 20}, "O": {"2": 56, "3": 18, "4": 1}}, "structure_before_relaxing_made_from_the_r2scan_host": {"lattice_angstrom": [[11.146, -0.055, -0.08], [-0.055, 11.798, -0.099], [-0.082, -0.099, 11.873]], "positions_angstrom": {"Nb1": [10.47, 2.58, 9.52], "Nb2": [3.68, 3.13, -0.03], "Nb3": [6.65, 0.6, 6.44], "Nb4": [0.26, 9.41, 7.47], "Nb5": [9.34, 5.57, 2.59], "Nb6": [10.39, 7.79, 9.98], "Nb7": [5.37, 7.51, 9.48], "Nb8": [9.34, 8.76, 0.7], "Nb9": [3.93, 10.33, 2.14], "Nb10": [6.55, 10.57, 11.23], "Nb11": [3.1, 10.38, 9.17], "Nb12": [10.72, 11.57, 2.55], "Nb13": [5.12, 1.11, 9.78], "Nb14": [1.64, 2.27, 4.47], "Nb15": [2.14, 8.48, 4.59], "Nb16": [8.11, 5.39, 8.42], "Nb17": [1.86, 1.75, 8.07], "Nb18": [5.87, 4.78, 1.79], "Nb19": [5.63, 8.73, 5.91], "Nb20": [1.47, 5.82, 3.43], "Nb21": [4.78, 4.15, 8.22], "Nb22": [3.64, 6.84, 0.79], "Nb23": [1.7, 0.52, 11.79], "Nb24": [6.46, 5.13, 5.18], "Nb25": [0.69, 5.01, 11.75], "Nb26": [6.64, 7.96, 3.22], "Nb27": [9.17, 11.28, 8.78], "Nb28": [8.69, 2.43, 3.81], "Nb29": [9.97, 0.53, 5.99], "Nb30": [5.19, 1.92, 3.35], "O31": [2.79, 11.34, 1.15], "O32": [0.78, 3.27, 8.57], "O33": [10.88, 1.05, 7.68], "O34": [3.73, 1.15, 11.25], "O35": [7.71, 8.61, 1.93], "O36": [5.5, 10.5, 0.78], "O37": [5.22, 9.15, 3.36], "O38": [7.05, 2.05, 2.93], "O39": [9.3, 6.78, 8.54], "O40": [10.98, 8.51, 11.62], "O41": [3.54, 8.6, 1.35], "O42": [7.61, 10.67, 9.28], "O43": [3.34, 0.56, 8.66], "O44": [4.88, 2.85, 1.57], "O45": [8.71, 8.02, 10.79], "O46": [10.67, 11.26, 4.52], "O47": [3.74, 8.68, 8.97], "O48": [4.46, 7.05, 11.06], "O49": [5.46, 6.65, 2.04], "O50": [0.68, 8.82, 5.71], "O51": [0.25, 0.19, 0.81], "O52": [9.5, 3.63, 2.65], "O53": [5.95, 8.1, 7.56], "O54": [1.2, 4.05, 4.24], "O55": [2.27, 4.12, 11.06], "O56": [5.87, 1.33, 8.02], "O57": [7.53, 4.72, 1.22], "O58": [9.52, 0.96, 10.0], "O59": [4.6, 4.92, 0.31], "O60": [10.79, 3.33, 11.17], "O61": [5.64, 4.2, 3.63], "O62": [5.65, 6.83, 4.95], "O63": [2.4, 6.55, 4.9], "O64": [10.42, 2.09, 4.99], "O65": [6.57, 4.01, 8.55], "O66": [7.74, 6.12, 3.52], "O67": [3.76, 8.74, 5.72], "O68": [7.66, 5.62, 6.64], "O69": [9.22, 3.83, 8.86], "O70": [1.75, 1.43, 6.16], "O71": [8.4, 0.6, 7.42], "O72": [2.17, 2.29, 0.83], "O73": [9.35, 0.8, 2.59], "O74": [4.86, 10.95, 9.82], "O75": [3.19, 3.01, 7.8], "O76": [5.92, 10.69, 6.22], "O77": [4.64, 3.03, 10.05], "O78": [1.69, 10.52, 7.75], "O79": [6.51, 0.75, 10.94], "O80": [1.98, 6.66, 0.03], "O81": [2.07, 10.57, 10.63], "O82": [9.48, 6.91, 1.29], "O83": [2.92, 5.59, 2.27], "O84": [1.12, 1.07, 3.18], "O85": [2.67, 10.02, 3.59], "O86": [4.35, 5.82, 8.65], "O87": [4.84, 0.18, 3.02], "O88": [6.87, 6.36, 9.53], "O89": [1.31, 7.75, 3.05], "O90": [8.31, 10.37, 0.1], "O91": [0.3, 5.17, 1.65], "O92": [8.21, 0.77, 5.09], "O93": [1.15, 1.26, 10.05], "O94": [5.22, 4.37, 6.32], "O95": [7.29, 8.69, 4.86], "O96": [10.28, 9.82, 2.03], "O97": [6.2, 8.87, 10.42], "O98": [3.42, 2.43, 4.03], "O99": [10.58, 6.01, 3.82], "O100": [10.81, 5.98, 10.52], "O101": [10.35, 9.77, 9.21], "O102": [9.87, 10.46, 6.92], "O103": [5.71, 1.64, 5.25], "O104": [7.9, 3.68, 4.92], "O105": [0.57, 7.92, 8.5], "Na106": [3.38, 0.22, 4.57]}}, "gap_in_hse06_ev": 4.3, "gap_in_r2scan_ev": 3.21, "levels": [{"charges": "+1/0", "above_valence_edge_in_hse06_ev": 3.87, "below_conduction_edge_in_hse06_ev": 0.43, "above_valence_edge_in_r2scan_ev": 3.05, "notes_on_hse06": ["Here a carrier lies mainly on the film's atoms beyond the defect's first neighbours at charge 0, in a trap that the film has anyway or that the defect made."]}], "states_in_hse06": [{"charge": "+1", "unpaired_electrons": 0, "lowest_of_the_charges_tried_at_fermi_levels": "below 3.87 eV", "formation_energy_in_r2scan_ev": -4.54, "correction_included_in_hse06_ev": 0.15, "bonds_of_the_added_Na": "O at 2.38, O at 2.55, O at 2.58, O at 2.65, O at 2.71, O at 2.73 Å", "unpaired_electrons_tried_in_either_method": [0], "starts": {"HSE06": 1, "r²SCAN": 6}, "largest_force_ev_per_angstrom": 0.038, "relaxed_positions_of_atoms_that_moved_over_0.15_angstrom": {"O33": [10.96, 0.96, 7.58], "Na106": [3.63, -0.28, 5.4]}}, {"charge": "0", "unpaired_electrons": 1, "carriers": "some trapped elsewhere in the film", "lowest_of_the_charges_tried_at_fermi_levels": "above 3.87 eV", "formation_energy_in_r2scan_ev": -1.49, "bonds_of_the_added_Na": "O at 2.38, O at 2.52, O at 2.60, O at 2.61, O at 2.74, O at 2.76 Å", "atoms_with_most_spin": [{"atom": "Nb30", "spin": 0.54, "from_the_added_atom_angstrom": 3.4, "bonds": "O at 1.82, O at 1.97, O at 2.00, O at 2.02, O at 2.07, O at 2.34 Å"}, {"atom": "Nb14", "spin": 0.12, "from_the_added_atom_angstrom": 3.4, "bonds": "O at 1.82, O at 1.83, O at 1.85, O at 1.95, O at 2.31 Å"}, {"atom": "Nb3", "spin": 0.1, "from_the_added_atom_angstrom": 3.3, "bonds": "O at 1.81, O at 1.84, O at 1.92, O at 2.01, O at 2.07 Å"}], "unpaired_electrons_tried_in_either_method": [1], "starts": {"HSE06": 2, "r²SCAN": 14}, "largest_force_ev_per_angstrom": 0.017, "relaxed_positions_of_atoms_that_moved_over_0.15_angstrom": {"Na106": [3.59, -0.28, 5.4]}}], "notes_on_the_results": {"warnings": ["A later check found that this learned potential's quench tends to leave Nb₂O₅ too open. We haven't tested how that affects the defects."]}}